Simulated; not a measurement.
{"formula": "MgGaF6", "space_group": "Fm-3m", "property": "Bader charges", "method": {"name": "r²SCAN, with Bader's analysis of the density", "program": "our DFT code", "known_error": "In our tests on over 100 crystals, our DFT code's and VASP's mean charges of an element differed by 0.01 e in the median, and by about 0.3 e at most, in perchlorates, where our DFT code's match a calculation with all the electrons."}, "notes": ["A Bader charge is not an oxidation state: in a salt it's usually smaller, and in an alloy it also counts how the atoms share the space.", "Our own script averages the atoms' charges, and gives any maximum of the density on a bond between two like atoms of a non-metal or metalloid to those atoms.", "Electrons between the atoms, as in an electride, count as an atom's unless the density has a maximum there.", "The remaining notes are on the crystal's structure and ground state.", "r²SCAN can give a metal moments that are too large, or that the real one lacks, and can choose the wrong order."], "caution": "The crystal's structure or ground state is in some doubt; see the notes after the results.", "structure": {"cell": {"a": 7.678}, "sites": [["Mg", "4a", 0, 0, 0], ["Ga", "4b", 0.5, 0.5, 0.5], ["F", "24e", 0.2556, 0, 0]], "relaxed_in": "r²SCAN", "starting_structure": "a calculated one from the Alexandria database"}, "values": {"mean_charges_e": {"Mg": 1.81, "Ga": 2.25, "F": -0.68}, "mean_basin_volumes_Å3": {"Mg": 4.4, "Ga": 6.3, "F": 15.6}}, "ground_state": {"method": "r²SCAN", "program": "our DFT code", "energy_above_hull_meV_per_atom": 138, "magnetic_order": "ferromagnetic"}, "notes_on_the_results": {"notes": ["The basins leave out 8% of the cell, where the density is under 0.001 electrons per bohr³.", "The remaining notes are on the crystal's structure and ground state.", "The crystal's carriers and moments are those of holes in its anions' p bands. A functional without exact exchange spreads such holes too far, and so can a hybrid on the same symmetric structure. A real crystal would probably trap them, on single anions or in bonds between two, and not be a magnetic metal."]}, "run_times": {"this_property": ["Our DFT code, r²SCAN single point with Bader charges (8 atoms, 9×9×9 k-mesh, spin-polarised): 23 s on 4 vCPUs (AMD EPYC)."]}}